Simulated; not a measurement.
{"formula": "FeP4", "space_group": "C222_1", "property": "lattice thermal conductivity", "of": {"temperature_K": 600}, "method": {"name": "the phonons' Boltzmann equation with three-phonon, four-phonon and isotope scattering, and wave-like tunnelling between branches, on forces from r²SCAN", "program": "The DFT code, phono3py 4.13 and FourPhonon 1.3, with our own scripts for the force constants", "known_error": "In our test of r²SCAN near 300 K on 44 crystals that are bonded in three dimensions, it lay typically 13% above single crystals' measured values and 50% above polycrystals', and one in ten was off by a factor of 2."}, "notes": ["The conductivity is a mean over directions, for the perfect lattice as it is at 0 K, whether or not that survives to this temperature.", "The force constants were fitted to the forces in 142 randomly displaced supercells, with Born charges found by perturbation theory with r²SCAN.", "The strongest bonds set the cubic forces' share, which says little of a loosely held atom.", "The carriers' medians are weighted by the heat that each mode carries, and that of the free path needn't be the product of the other two. These medians follow whichever modes still carry the heat, so more scattering can raise them.", "Branches are counted from the lowest at each wavevector.", "The phonons' mesh has 990 wavevectors, and a listed mode's share of the heat is that of all its equivalent wavevectors together. The modes nearest Γ also stand for the longer waves that the mesh misses, so their shares, and those of the lowest frequencies, depend on the mesh.", "Tunnelling between branches is in the conductivity, and is left out of the shares of the heat and of the medians.", "The grains' walls are taken to scatter every phonon. The values by axis within one grain have the bulk crystal's tunnelling.", "An element's sites are numbered in the order in which the structure lists them.", "Wavevectors q are in the reciprocal axes of the conventional cell.", "The remaining notes are on the crystal's structure and ground state.", "A real form can lie above another if it is made at high pressure or temperature. DFT can also misrank two forms, as r²SCAN puts rutile above anatase, and hcp Co above bcc.", "r²SCAN puts the magnetic metals Cr, Fe and Co too low in energy beside many of their compounds, so one that has been made can seem unstable, most of all where that element is among its competing phases.", "The gap in r²SCAN is typically 20 to 30% too narrow, by our tests."], "caution": "The crystal's structure or ground state is in some doubt; see the notes after the results.", "values": {"conductivity_W_per_m_K": 16, "conductivity_by_axis_W_per_m_K": {"a": 18, "b": 16, "c": 14}, "isotopically_pure_conductivity_W_per_m_K": 16, "conductivity_in_100_nm_grains_W_per_m_K": 11, "conductivity_by_axis_within_one_100_nm_grain_W_per_m_K": {"a": 13, "b": 11, "c": 10}, "frequency_below_which_heat_is_carried_in_100_nm_grains_cm-1": {"50%": 163, "90%": 268}, "percent_of_heat_by_the_lowest_three_branches_in_100_nm_grains": 65, "lattice_thermal_diffusivity_mm2_per_s": 5.7, "isochoric_heat_capacity_MJ_per_m3_K": 2.78, "heat_carriers": {"median_free_path_nm": 29, "median_speed_km_per_s": 4.5, "median_lifetime_ps": 6.5, "percent_of_heat_capacity_that_carries_half_the_heat": 2.6}, "frequency_below_which_heat_is_carried_cm-1": {"50%": 146, "90%": 255}, "percent_of_heat_by_frequency_cm-1": {"0 to 50": 7, "50 to 100": 22, "100 to 150": 24, "150 to 200": 24, "200 to 250": 12, "250 to 300": 7, "over 300": 4}, "percent_of_heat_by_branch": {"1": 26, "2": 24, "3": 23, "4": 5, "5": 4, "6": 3, "7 to 30": 16}, "modes_that_carry_the_most_heat": [{"branch": 3, "at": "q = (1/11, 0, 0)", "equivalent_wavevectors": 2, "frequency_cm-1": 56, "speed_km_per_s": 9.2, "lifetime_ps": 38, "percent_of_heat": 2.1}, {"branch": 2, "at": "q = (1/11, 1/5, 0)", "equivalent_wavevectors": 4, "frequency_cm-1": 48, "speed_km_per_s": 5.2, "lifetime_ps": 54, "percent_of_heat": 1.8}, {"branch": 3, "at": "q = (0, 1/5, 0)", "equivalent_wavevectors": 2, "frequency_cm-1": 56, "speed_km_per_s": 8.5, "lifetime_ps": 30, "percent_of_heat": 1.5}, {"branch": 3, "at": "q = (1/11, 1/5, 1/9)", "equivalent_wavevectors": 8, "frequency_cm-1": 95, "speed_km_per_s": 8.4, "lifetime_ps": 8.6, "percent_of_heat": 1.3}, {"branch": 1, "at": "q = (1/11, 1/5, 1/9)", "equivalent_wavevectors": 8, "frequency_cm-1": 57, "speed_km_per_s": 5.1, "lifetime_ps": 23, "percent_of_heat": 1.2}, {"branch": 3, "at": "q = (0, 1/5, 1/9)", "equivalent_wavevectors": 4, "frequency_cm-1": 73, "speed_km_per_s": 7.7, "lifetime_ps": 14, "percent_of_heat": 1.1}, {"branch": 3, "at": "q = (1/11, 0, 1/9)", "equivalent_wavevectors": 4, "frequency_cm-1": 77, "speed_km_per_s": 8.2, "lifetime_ps": 12, "percent_of_heat": 1.0}, {"branch": 3, "at": "q = (1/11, 1/5, 0)", "equivalent_wavevectors": 4, "frequency_cm-1": 85, "speed_km_per_s": 9.1, "lifetime_ps": 9.6, "percent_of_heat": 0.9}], "heat_capacity_weighted_anharmonic_linewidth_percent_of_frequency": 0.55, "cubic_forces_at_classical_thermal_displacements_percent_of_harmonic": 17, "four_phonon_percent_of_heat_carrying_phonons_scattering": 7, "tunnelling_percent_of_conductivity": 1}, "structure": {"cell": {"a": 4.989, "b": 10.205, "c": 5.53}, "sites": [["Fe", "4b", 0, 0.1736, 0.25], ["P", "8c", 0.1802, 0.1823, 0.6339], ["P", "8c", 0.2116, 0.4812, 0.6976]], "relaxed_in": "r²SCAN", "starting_structure": "a measured one from the Crystallography Open Database"}, "ground_state": {"method": "r²SCAN", "program": "dft", "energy_above_hull_meV_per_atom": 27, "magnetic_order": "none"}, "notes_on_the_results": {"notes": ["The conductivity would be 10% higher without four-phonon scattering, and 1% higher in the relaxation-time approximation.", "Our own correction for the longest sound waves, which phono3py's mesh samples poorly, gives 7% of the conductivity.", "By the fitted force constants, the lowest optical mode at Γ is 175 cm⁻¹, moving the atoms mostly along a, with 69% of its kinetic energy on P (43% on P2 and 26% on P1) and 31% on Fe; and the lowest mode of the waves that double the cell, at q = (0, 0, 1/2), is 122 cm⁻¹, moving the atoms mostly along b, with 68% of its kinetic energy on P (35% on P2 and 33% on P1) and 32% on Fe.", "A separate calculation of its harmonic spectrum, by frozen waves, found no imaginary mode at its own wavevectors.", "The remaining notes are on the crystal's structure and ground state.", "The crystal lies 27 meV per atom above another structure of this formula, a measured one (COD 1539808) in space group C2/c."]}, "run_times": {"this_property": ["Drawing of randomly displaced supercells: 2 s on 4 vCPUs (Intel Xeon).", "r²SCAN single point, 78 runs: from 6 s (50 atoms, 2×2×2 k-mesh) to 20 s (50 atoms, 8 k-points) on 16 vCPUs, summing to 14 min.", "r²SCAN single point, 68 runs: from 15 s (30 atoms, 12 k-points) to 42 s (40 atoms, 12 k-points) on 4 vCPUs, summing to 28 min.", "r²SCAN DFPT permittivity and Born charges with their ground state (10 atoms, 160 k-points, further k-points of its own for the field's response): 15 s on 16 vCPUs (AMD EPYC).", "phono3py and FourPhonon, phonon Boltzmann transport with three-phonon scattering and randomly sampled four-phonon processes, after a fit of force constants to given forces (10 atoms, 990 three-phonon q-points): 3.3 min on 16 vCPUs (Intel Xeon).", "Together these used 6.6 vCPU-hours."]}}